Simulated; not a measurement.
{"formula": "ScPd4Sn", "space_group": "C2/m", "property": "Bader charges", "method": {"name": "r²SCAN, with Bader's analysis of the density", "program": "our DFT code", "known_error": "In our tests on over 100 crystals, our DFT code's and VASP's mean charges of an element differed by 0.01 e in the median, and by about 0.3 e at most, in perchlorates, where our DFT code's match a calculation with all the electrons."}, "notes": ["A Bader charge is not an oxidation state: in a salt it's usually smaller, and in an alloy it also counts how the atoms share the space.", "Our own script averages the atoms' charges, and gives any maximum of the density on a bond between two like atoms of a non-metal or metalloid to those atoms.", "Electrons between the atoms, as in an electride, count as an atom's unless the density has a maximum there.", "The values leave out spin–orbit coupling."], "values": {"mean_charges_e": {"Sc": 1.64, "Pd": -0.53, "Sn": 0.49}, "mean_basin_volumes_Å3": {"Sc": 10.0, "Pd": 17.9, "Sn": 17.3}}, "structure": {"cell": {"a": 9.394, "b": 3.722, "c": 6.047, "beta": 110.62}, "sites": [["Sc", "2a", 0, 0, 0], ["Pd", "4i", 0.3344, 0, 0.1674], ["Pd", "4i", 0.3398, 0, 0.672], ["Sn", "2c", 0, 0, 0.5]], "relaxed_in": "r²SCAN", "starting_structure": "a calculated one from the Alexandria database"}, "ground_state": {"method": "r²SCAN", "program": "our DFT code", "energy_above_hull_meV_per_atom": 57, "magnetic_order": "none"}, "run_times": {"this_property": ["Our DFT code, r²SCAN single point with Bader charges (6 atoms, 972 k-points): 73 s on 4 vCPUs (Intel Xeon)."]}}